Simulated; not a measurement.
{"material": "GaN with B on 8.33% of the cation sites, as a (0001) film at 0% biaxial strain", "series": ["GaN with 4 X on cation sites, in a cell of 48 formula units, as a film at 0% strain: the element X changes", "Wurtzites with 4 B on cation sites, in a cell of 48 formula units, as a film at 0% strain: the host changes", "GaN with n B on cation sites, in a cell of 48 formula units, as a film at 0% strain: the number n changes", "GaN with 4 B on cation sites, in a cell of 48 formula units, as a film: the strain changes"], "method": "Plane-wave PAW DFT in our DFT code, with static nuclei, in a neutral periodic cell of 48 formula units, Ga44B4N48. Structures were searched with the learned potential PET-MAD, which also proposed the steps, and relaxed on r²SCAN+rVV10's forces at the k-point (¼, ¼, ¼). Values in r²SCAN, PBEsol and LDA are each relaxed again in that functional, on its own lattice, and HSE06's are single points on the r²SCAN+rVV10 structures. Energies, gaps and charges are taken on four k-points that include Γ, after a search for lower electronic states, which also tries spin in the main method, and in the others if the gap is narrow. A gap is between the last filled and the first empty level there, a defect's included. The smooth cutoff is centred at 570 eV, or 510 eV in HSE06. The film is a bulk cell with no surfaces, whose plane is held at this strain from the same composition's stress-free wurtzite phase (positive is tensile). Its height is free. The cations are in one fixed quasi-random arrangement. Coordinations are Hoppe's effective ones, with their weighted bond lengths. The layered structure is the wurtzite's own cell, relaxed with each column's mean buckling held at zero, so it needn't be a minimum. Two cells' levels are lined up by the mean electrostatic potential at their N atoms. There is no vibrational, surface or interface energy.", "known_errors": ["The checks against measurements give mean differences, for r²SCAN+rVV10 unless another method is named. Our marks were set beforehand. A value's is in brackets, and changes between compositions or stresses have to be within 50% of their size, with 80% going the right way.", "The lattice constant a, against AlScN and GaScN films: 0.8% off on 13 values (mark 1%); the changes are 31% off; 9 of 9 go the right way. This met our marks.", "The ratio c/a, against AlScN, AlBN, GaScN and ZnMgO films: 0.9% off on 20 values (mark 1.5%); the changes are 33% off; 12 of 12 go the right way. This met our marks.", "The HSE06 gap, against AlScN, AlBN, AlYN and ZnMgO films: 12% off on 13 values (mark 10%); the changes are 39% off; 7 of 8 go the right way. This missed our marks.", "The dopant's share past which rock salt is lower than wurtzite, against where it first appears in films: 33% off on 4 values (mark 25%). This missed our marks. It's 49% against 35 to 40% in AlScN, 37% against 58% in ZnMgO, and 19% against 30% in AlCrN.", "Other dopants weren't checked, nor the effects of vacancies or strain.", "VASP's r²SCAN+rVV10 differs by 1% on 7 energies (of 339 meV per formula unit on average).", "In undoped crystals, on 33 energies (of 350 meV per formula unit on average), the differences from the RPA are 3% for r²SCAN+rVV10, 5% for r²SCAN, 9% for PBEsol, 6% for LDA and 4% for HSE06.", "A doped cell's stress-free phases are searched twice, the second time harder. So a lower form may remain.", "Another quasi-random arrangement of the dopants changed 36 energies between phases by 5% on average, and 27 meV per formula unit at most."], "energy_over_the_wurtzite_phase_meV_per_formula_unit": {"layered hexagonal (held flat)": {"r²SCAN+rVV10": 484.7, "r²SCAN": 470.1, "PBEsol": 468.7, "LDA": 497.5, "HSE06": 476.2, "methods_agree_on_the_sign": "yes"}}, "lowest_of_these": {"r²SCAN+rVV10": "wurtzite", "r²SCAN": "wurtzite", "PBEsol": "wurtzite", "LDA": "wurtzite", "HSE06": "wurtzite"}, "changes": {"from": "GaN with B on 8.33% of the cation sites, stress-free", "the layered hexagonal (held flat) phase's energy over the wurtzite phase's, in meV per formula unit": {"r²SCAN+rVV10": 47.4, "r²SCAN": 37.3, "PBEsol": 45.6, "LDA": 52.4, "HSE06": 44.3, "methods_agree_on_the_sign": "yes"}, "the wurtzite phase's gap, in eV": {"r²SCAN+rVV10": 0.0, "r²SCAN": 0.0, "PBEsol": 0.0, "LDA": 0.0, "HSE06": 0.0, "methods_agree_on_the_sign": "too close to tell"}, "the wurtzite phase's last filled and first empty levels, in eV": {"HSE06": [0.0, 0.0]}}, "phases": {"wurtzite": {"search": "PET-MAD relaxed 17 starts, of which 17 kept this phase, and r²SCAN+rVV10 refined 1.", "r²SCAN+rVV10": {"a_A": 3.125, "c_A": 5.093, "c_over_a": 1.63, "mean_u": 0.377, "least_and_most_buckling_of_a_column_A": [0.56, 0.77], "volume_per_cation_site_A3": 21.54, "by_element": {"Ga": {"coordination": 4.0, "bond_A": 1.938, "bader_charge_e": 1.66}, "B": {"coordination": 3.9, "bond_A": 1.65, "bader_charge_e": 2.2}, "N": {"coordination": 3.7, "bond_A": 1.889, "bader_charge_e": -1.71}}, "mean_stress_in_the_plane_GPa": 0.0}, "r²SCAN": {"a_A": 3.132, "c_A": 5.103}, "PBEsol": {"a_A": 3.13, "c_A": 5.102}, "LDA": {"a_A": 3.101, "c_A": 5.059}, "gap_eV": {"r²SCAN+rVV10": 2.58, "r²SCAN": 2.58, "PBEsol": 2.1, "LDA": 2.34, "HSE06": 3.49}}, "layered hexagonal (held flat)": {"r²SCAN+rVV10": {"a_A": 3.125, "c_A": 5.194, "c_over_a": 1.662, "mean_u": 0.5, "least_and_most_buckling_of_a_column_A": [0.0, 0.0], "volume_per_cation_site_A3": 21.96, "by_element": {"Ga": {"coordination": 3.2, "bond_A": 1.86, "bader_charge_e": 1.69}, "B": {"coordination": 3.0, "bond_A": 1.481, "bader_charge_e": 2.28}, "N": {"coordination": 2.7, "bond_A": 1.767, "bader_charge_e": -1.74}}, "mean_stress_in_the_plane_GPa": -13.4}, "r²SCAN": {"a_A": 3.132, "c_A": 5.273}, "PBEsol": {"a_A": 3.13, "c_A": 5.212}, "LDA": {"a_A": 3.101, "c_A": 5.147}, "gap_eV": {"r²SCAN+rVV10": 2.67, "r²SCAN": 2.62, "PBEsol": 2.17, "LDA": 2.44, "HSE06": 3.54}, "last_filled_and_first_empty_levels'_shifts_from_the_wurtzite_phase_eV": {"HSE06": [-0.09, -0.03]}}}, "r²SCAN+rVV10_structure_of_the_wurtzite_phase": {"cell_A": [[9.375, 0.0, 0.0], [0.0, 10.825, 0.0], [0.0, 0.0, 10.187]], "fractional_positions": {"Ga": "0.0008 0.9975 0.0010; 0.1685 0.2500 0.0007; 0.9985 0.1668 0.2502; 0.1735 0.4174 0.2560; 0.0067 0.0004 0.5009; 0.1746 0.2473 0.5003; 0.9997 0.1657 0.7519; 0.1750 0.4165 0.7432; 0.0015 0.4994 0.0008; 0.1695 0.7505 0.0004; 0.9958 0.6670 0.2505; 0.1725 0.9179 0.2574; 0.0086 0.5021 0.5014; 0.1761 0.7474 0.5014; 0.9989 0.6676 0.7517; 0.1723 0.9171 0.7434; 0.3344 0.9998 0.9986; 0.4982 0.2562 0.9926; 0.3379 0.1627 0.2549; 0.4982 0.4248 0.2535; 0.4927 0.2542 0.5050; 0.3366 0.1694 0.7440; 0.3356 0.4985 0.9906; 0.5020 0.7486 0.0057; 0.3389 0.6595 0.2554; 0.4999 0.9131 0.2565; 0.4958 0.7469 0.4937; 0.3394 0.6578 0.7439; 0.4968 0.9164 0.7434; 0.6641 0.0004 0.0002; 0.8326 0.2517 0.0017; 0.6645 0.1701 0.2502; 0.8293 0.4255 0.2518; 0.6583 0.0035 0.5010; 0.8335 0.2527 0.5009; 0.6633 0.1742 0.7509; 0.8263 0.4180 0.7501; 0.6602 0.5025 0.9990; 0.8277 0.7472 0.0065; 0.8275 0.9117 0.2519; 0.6549 0.5025 0.4986; 0.8292 0.7484 0.4945; 0.6607 0.6609 0.7490; 0.8297 0.9147 0.7499", "B": "0.3355 0.9991 0.5015; 0.4995 0.4171 0.7403; 0.3402 0.4947 0.5017; 0.6642 0.6667 0.2514", "N": "0.9993 0.9950 0.1924; 0.1700 0.2487 0.1926; 0.0021 0.1695 0.4390; 0.1939 0.4242 0.4503; 0.9992 0.9975 0.6895; 0.1659 0.2484 0.6879; 0.9996 0.1662 0.9418; 0.1667 0.4160 0.9337; 0.0038 0.4988 0.1917; 0.1707 0.7499 0.1930; 0.0035 0.6708 0.4389; 0.1927 0.9248 0.4494; 0.9997 0.4998 0.6902; 0.1702 0.7461 0.6898; 0.9986 0.6684 0.9428; 0.1685 0.9170 0.9342; 0.3372 0.9976 0.1860; 0.4995 0.2576 0.1863; 0.3366 0.1428 0.4476; 0.4750 0.4249 0.4435; 0.3359 0.0033 0.6632; 0.4997 0.2745 0.6950; 0.3340 0.1656 0.9340; 0.4987 0.4192 0.9077; 0.3338 0.4991 0.1792; 0.5206 0.7390 0.2007; 0.3346 0.6387 0.4485; 0.4760 0.9245 0.4476; 0.3551 0.4881 0.6727; 0.5011 0.7493 0.6821; 0.3356 0.6669 0.9354; 0.4989 0.9144 0.9352; 0.6638 0.0011 0.1910; 0.8317 0.2555 0.1909; 0.6619 0.1728 0.4402; 0.8321 0.4222 0.4419; 0.6641 0.0051 0.6898; 0.8340 0.2509 0.6896; 0.6656 0.1680 0.9397; 0.8301 0.4193 0.9408; 0.6629 0.5233 0.1958; 0.8088 0.7376 0.1986; 0.6634 0.6676 0.4137; 0.8314 0.9195 0.4409; 0.6425 0.4889 0.6911; 0.8280 0.7454 0.6850; 0.6648 0.6670 0.9357; 0.8317 0.9144 0.9410"}}, "run_times": ["one phase's search with PET-MAD, and its r²SCAN+rVV10 relaxations in our DFT code (96 atoms): 140 s on 4 vCPUs (AMD EPYC).", "one phase's search with PET-MAD, and its r²SCAN+rVV10 relaxations in our DFT code (96 atoms): 143 s on 8 vCPUs (Intel Xeon).", "one phase's r²SCAN+rVV10 relaxations in our DFT code as a clamped film, with starts and steps from PET-MAD (96 atoms): 109 s on 8 vCPUs (AMD EPYC).", "one route's r²SCAN+rVV10 relaxations and elastic bands in our DFT code, with starts and steps from PET-MAD (96 atoms): 913 s on 8 vCPUs (Intel Xeon).", "r²SCAN+rVV10 single points in our DFT code, with a search for lower electronic states and Bader charges (96 atoms): 697 s on 8 vCPUs (Intel Xeon).", "the phases, bands and saddle relaxed again in r²SCAN, in our DFT code, with steps from PET-MAD (96 atoms): 618 s on 8 vCPUs (AMD EPYC).", "r²SCAN single points in our DFT code, with a search for lower electronic states (96 atoms): 133 s on 8 vCPUs (Intel Xeon).", "the phases, bands and saddle relaxed again in PBEsol, in our DFT code, with steps from PET-MAD (96 atoms): 775 s on 8 vCPUs (Intel Xeon).", "PBEsol single points in our DFT code, with a search for lower electronic states (96 atoms): 154 s on 8 vCPUs (Intel Xeon).", "the phases, bands and saddle relaxed again in LDA, in our DFT code, with steps from PET-MAD (96 atoms): 372 s on 8 vCPUs (Intel Xeon).", "LDA single points in our DFT code, with a search for lower electronic states (96 atoms): 88 s on 8 vCPUs (Intel Xeon).", "HSE06 single points in our DFT code, with a search for lower electronic states (96 atoms): 1,135 s on 16 vCPUs (Intel Xeon)."]}